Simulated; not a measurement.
{"formula": "Sr2Mg5Zn5", "space_group": "Pmmm", "property": "Bader charges", "method": {"name": "r²SCAN, with Bader's analysis of the density", "program": "our DFT code", "known_error": "In our tests on over 100 crystals, our DFT code's and VASP's mean charges of an element differed by 0.01 e in the median, and by about 0.3 e at most, in perchlorates, where our DFT code's match a calculation with all the electrons."}, "notes": ["Sites are numbered by element in the order of the structure's list, and are given only where an element's atoms differ by 0.05 e or more.", "A Bader charge is not an oxidation state: in a salt it's usually smaller, and in an alloy it also counts how the atoms share the space.", "Our own script averages the atoms' charges, and gives any maximum of the density on a bond between two like atoms of a non-metal or metalloid to those atoms.", "Electrons between the atoms, as in an electride, count as an atom's unless the density has a maximum there."], "structure": {"cell": {"a": 4.542, "b": 5.74, "c": 10.205}, "sites": [["Sr", "1a", 0, 0, 0], ["Sr", "1g", 0, 0.5, 0.5], ["Mg", "1d", 0.5, 0, 0.5], ["Mg", "2q", 0, 0, 0.3178], ["Mg", "2r", 0, 0.5, 0.1656], ["Zn", "1f", 0.5, 0.5, 0], ["Zn", "4v", 0.5, 0.2534, 0.241]], "relaxed_in": "r²SCAN", "starting_structure": "a calculated one from the Alexandria database"}, "values": {"mean_charges_e": {"Sr": 1.26, "Mg": 1.08, "Zn": -1.59}, "charges_of_unlike_sites_e": {"Mg1": 0.33, "Mg2": 1.16, "Mg3": 1.38, "Zn1": -1.29, "Zn2": -1.66}, "mean_basin_volumes_Å3": {"Sr": 21.8, "Mg": 11.2, "Zn": 33.3}}, "ground_state": {"method": "r²SCAN", "program": "our DFT code", "energy_above_hull_meV_per_atom": 38, "magnetic_order": "none"}, "run_times": {"this_property": ["Our DFT code, r²SCAN single point with Bader charges (12 atoms, 336 k-points): 12 s on 16 vCPUs (AMD EPYC)."]}}